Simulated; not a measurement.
{"formula": "Tl3CaCd2F9", "space_group": "P-3m1", "property": "relaxed structure and formation energy", "method": {"name": "r²SCAN", "program": "our DFT code", "known_error": "On oxides and halides in our tests, it missed measured formation enthalpies by 0.07 eV per atom and volumes by 1% on average. Its competing phases and elements may have used any of our builds. Put on one zero, their energies agreed within 0.13 meV per atom in nine of ten, but about one magnetic run in fifty ended in another state."}, "notes": ["A learned potential took the relaxation's first steps, and DFT finished it. No distortion of lower symmetry was looked for, except any that an order of spins or orbitals brings, so the crystal may be unstable against one.", "The values with spin–orbit coupling rest on a further run, with no atom moved. All the others leave it out. In our tests on six compounds, our DFT code and VASP differed by 0.01 eV per atom on average in the coupling's effect on the formation energy.", "The hull is built from a list of measured and predicted phases of these elements, in the same method. Most of those were relaxed by a learned potential and then loosely by DFT, which in a few left the potential's cell as it was.", "Without spin–orbit coupling, which lowers free atoms of Tl, Pb, Bi and Po, the cohesive energy is too high.", "A label such as Tl1 counts that element's sites, in the structure's order.", "The formation energy is relative to hcp Tl, fcc Ca, hcp Cd and F₂ molecules.", "Our list of phases has no other structure of this formula, so none was compared.", "Without spin–orbit coupling, the gap in r²SCAN of a halide of Tl or Pb is typically about 10% too narrow.", "With spin–orbit coupling a gap in r²SCAN is usually too narrow, so it needn't be nearer the real one than the gap without."], "values": {"formation_energy_eV_per_atom": -2.588, "energy_above_hull_meV_per_atom": 19, "cohesive_energy_eV_per_atom": 3.81, "band_gap_eV": 4.67, "gap_is_direct": false, "least_direct_gap_eV": 4.68, "density_g_per_cm3": 6.71, "volume_Å3_per_atom": 17.3, "magnetic_order": "none", "formation_energy_with_spin_orbit_eV_per_atom": -2.546, "band_gap_with_spin_orbit_eV": 4.48, "least_direct_gap_with_spin_orbit_eV": 4.49, "dimensions_of_bonding": 3, "is_polar": false, "nearest_neighbours_Å": {"Cd–F": 2.19, "Ca–F": 2.22, "Tl–F": 3.0}, "neighbours": {"Tl1": "12 F (6 at 3.09 and 6 at 3.12 Å) [TlF₁₂ cuboctahedron]", "Tl2": "12 F (3 at 3.00, 6 at 3.13 and 3 at 3.31 Å) [TlF₁₂ cuboctahedron]", "Ca": "6 F at 2.22 Å [CaF₆ octahedron]", "Cd": "6 F (3 at 2.19 and 3 at 2.23 Å) [CdF₆ octahedron]", "F1": "2 Cd at 2.23 Å (180° apart) and 4 Tl (2 at 3.00 and 2 at 3.12 Å)", "F2": "1 Cd at 2.19 Å, 1 Ca at 2.22 Å and 4 Tl (1 at 3.09, 2 at 3.13 and 1 at 3.31 Å)"}, "shortest_distances_of_other_pairs_Å": {"Tl–Cd": 3.7, "Tl–Ca": 3.84}, "lowest_mixture_of_other_formulas": [{"formula": "TlCdF3", "space_group": "Pbam", "share_of_atoms": 0.667, "formation_energy_eV_per_atom": -2.26, "structure_is_from": "the Materials Project"}, {"formula": "CaF2", "space_group": "Fm-3m", "share_of_atoms": 0.2, "formation_energy_eV_per_atom": -4.245, "structure_is_from": "the Materials Project"}, {"formula": "TlF", "space_group": "Pbcm", "share_of_atoms": 0.133, "formation_energy_eV_per_atom": -1.882, "structure_is_from": "the Materials Project"}], "energy_above_that_mixture_meV_per_atom": 19}, "structure": {"cell": {"a": 6.248, "c": 7.674}, "sites": [["Tl", "1a", 0, 0, 0], ["Tl", "2d", "1/3", "2/3", 0.3126], ["Ca", "1b", 0, 0, 0.5], ["Cd", "2d", "1/3", "2/3", 0.83], ["F", "3e", 0.5, 0, 0], ["F", "6i", 0.1646, 0.8354, 0.6718]], "relaxed_in": "r²SCAN", "before_relaxation": {"source": "a calculated one from the Alexandria database", "space_group": "P-3m1", "cell": {"a": 6.363, "c": 7.807}, "sites": [["Tl", "1a", 0, 0, 0], ["Tl", "2d", "1/3", "2/3", 0.307], ["Ca", "1b", 0, 0, 0.5], ["Cd", "2d", "1/3", "2/3", 0.8279], ["F", "3e", 0.5, 0, 0], ["F", "6i", 0.1636, 0.8364, 0.6721]]}}, "notes_on_the_results": {"notes": ["Through its 12 F, Tl1 shares faces with 6 Tl, 2 Ca and 6 Cd, and corners with 12 Tl. Through its 12 F, Tl2 shares faces with 6 Tl, 3 Ca and 5 Cd, and corners with 12 Tl. Through its 6 F, Ca shares faces with 8 Tl, and corners with 6 Cd. Through its 6 F, Cd shares faces with 8 Tl, and corners with 3 Ca and 3 Cd (Cd–F–Cd 180°).", "No moments survive from a start with parallel spins.", "The band gap is indirect, from H to L. The least direct gap lies at L."]}, "run_times": {"relaxation_and_ground_state": ["The learned potential PET-MAD, first guess at the structure, which DFT may not use (15 atoms): 10 s on 4 vCPUs (Intel Xeon).", "Our DFT code, r²SCAN single point, 2 runs (15 atoms, 36 k-points): 6 s and 18 s (spin-polarised) on 4 vCPUs (Intel Xeon).", "Our DFT code, r²SCAN relaxation (15 atoms, 36 k-points, 6 steps): 20 s on 4 vCPUs (Intel Xeon).", "Our DFT code, r²SCAN relaxation (15 atoms, 144 k-points, 2 steps): 8 s on 16 vCPUs (Intel Xeon).", "Our DFT code, r²SCAN single point with band energies, 2 runs (15 atoms, 36 k-points): 8 s (bands at 10 k-points) and 25 s (bands at 39 k-points) on 4 vCPUs (Intel Xeon).", "Our DFT code, r²SCAN+SOC single point with band energies, 2 runs (15 atoms, 36 k-points): 7 s (with a search for the band edges over many further k-points) and 11 s (bands at 10 k-points) on 16 vCPUs.", "Together these used 13 vCPU-minutes."]}}